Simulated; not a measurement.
{"formula": "CH4EuNaO7P2", "space_group": "P2_1/c", "property": "orbital make-up of the electronic states", "method": {"name": "r²SCAN+rVV10, with Löwdin's projections of the states", "program": "our DFT code", "known_error": "In our tests on 61 crystals, our DFT code and VASP agreed within 0.05 eV on a centre and 1 point on a share nine times in ten, but another choice of orbitals often changes a share by 10 to 60% of itself, and typically moves a centre by 0.1 eV, or by 0.3 for an early metal's d and 0.7 for a metal's p."}, "notes": ["Our DFT code projects the states on free atoms' orbitals, made orthogonal by Löwdin's method, and our own script averages over energy, so counts and shares are approximate.", "A shell's centre is the mean energy of the middle 80% of its filled states, over all its element's atoms, and its marks are the means around their 10% and 90% points. Its count includes its share of the bonds, so a formally empty shell has one too.", "What a shell has below the lowest energy that is counted, as in the 2s bands of N, O and F, is left out, so its count can be short.", "Energies are from the valence-band top, and states are counted down to −12 eV. A shell may have gaps between its marks, so its centre is a mean and needn't be a level. Weight in a distant band can pull a mark far out, and the centre too.", "The shares of the highest filled and the lowest empty state are means over any states that are degenerate with them. Those within 0.3 eV can differ, since a flatter band nearby can outweigh that state.", "The rest of the states lies in shells that aren't named, such as most elements' outer s, or in no orbital, as between the atoms. Most metals' empty p shells aren't projected on, so their neighbours' counts and shares take in part of that weight.", "The d shell of Eu is wide enough to take in part of the neighbours' states, so its weight in the filled states can be too high.", "These states are calculated without spin–orbit coupling, which would split Eu 4f.", "The remaining notes are on the crystal's structure and ground state.", "r²SCAN puts Eu's filled 4f levels too high, which narrows the gap of a compound of divalent Eu or closes it, and its volume can be 5% too small. It also binds trivalent Eu too weakly, by about 0.6 eV for each Eu atom beyond its usual error, in our test against measurement.", "Beside the open 4f shell of trivalent Ce, Eu or Yb, the gap in r²SCAN+rVV10 usually opens at the 4f levels, and was 4 to 8 times too narrow in our tests on five oxides.", "r²SCAN+rVV10 can choose the wrong magnetic order, or give one to a crystal that really has none."], "caution": "The crystal's structure or ground state is in some doubt; see the notes after the results.", "structure": {"cell": {"a": 6.665, "b": 14.862, "c": 6.661, "beta": 90.67}, "sites": [["Na", "4e", 0.1909, 0.0311, 0.1328], ["Eu", "4e", 0.3248, 0.5971, 0.1035], ["H", "4e", 0.0019, 0.1907, 0.2552], ["H", "4e", 0.1319, 0.7109, 0.433], ["H", "4e", 0.1884, 0.2069, 0.8929], ["H", "4e", 0.32, 0.2462, 0.6813], ["C", "4e", 0.2947, 0.1876, 0.7766], ["P", "4e", 0.1772, 0.1001, 0.6308], ["P", "4e", 0.4662, 0.6599, 0.6066], ["O", "4e", 0.0046, 0.6408, 0.9726], ["O", "4e", 0.0626, 0.6626, 0.36], ["O", "4e", 0.1314, 0.0209, 0.7714], ["O", "4e", 0.3265, 0.0627, 0.4746], ["O", "4e", 0.3523, 0.5987, 0.7482], ["O", "4e", 0.3605, 0.7498, 0.0701], ["O", "4e", 0.4915, 0.1126, 0.0929]], "relaxed_in": "r²SCAN+rVV10", "starting_structure": "a measured one from the Crystallography Open Database"}, "values": {"filled_shells": {"Eu 5d": {"electrons_per_atom": 1.1, "centre_eV": -3.34, "lower_mark_eV": -6.2, "upper_mark_eV": -1.1}, "Eu 4f": {"electrons_per_atom": 6.2, "centre_eV": -0.8, "lower_mark_eV": -1.6, "upper_mark_eV": -0.2}, "H 1s": {"electrons_per_atom": 0.5, "centre_eV": -5.53, "lower_mark_eV": -7.7, "upper_mark_eV": -2.5}, "C 2p": {"electrons_per_atom": 3.6, "centre_eV": -4.04, "lower_mark_eV": -6.9, "upper_mark_eV": -0.9}, "P 3p": {"electrons_per_atom": 1.2, "centre_eV": -4.77, "lower_mark_eV": -6.0, "upper_mark_eV": -2.8}, "O 2p": {"electrons_per_atom": 5.0, "centre_eV": -2.6, "lower_mark_eV": -6.0, "upper_mark_eV": -0.6}}, "shares_within_0.3_eV_of_the_valence_band_top_percent": {"O 2p": 50, "Eu 4f": 46, "C 2p": 1, "the rest": 2}, "shares_within_0.3_eV_of_the_conduction_band_bottom_percent": {"Eu 4f": 87, "O 2p": 11, "the rest": 1}, "shares_of_the_highest_filled_state_percent": {"O 2p": 66, "Eu 4f": 30, "C 2p": 2, "the rest": 2}, "shares_of_the_lowest_empty_state_percent": {"Eu 4f": 91, "O 2p": 7, "the rest": 1}, "other_spins_edge_below_the_valence_band_top_eV": 0.11, "other_spins_edge_above_the_conduction_band_bottom_eV": 3.88, "top_and_bottom_have_opposite_spins": false}, "ground_state": {"method": "r²SCAN+rVV10", "program": "our DFT code", "energy_above_hull_meV_per_atom": 64, "magnetic_order": "ferromagnetic", "kind_of_order_is_decided_in_this_method": false}, "notes_on_the_results": {"notes": ["The remaining notes are on the crystal's structure and ground state.", "Its Eu has a moment of about 6 μB, which marks it as trivalent, or nearly so. The real trivalent ion has no moment in its ground state, since its orbital moment, which is left out here, cancels its spin. r²SCAN+rVV10 also puts its one empty majority-spin 4f level at or just above the Fermi level, which closes any real gap or makes it far too narrow.", "The magnetic order is undecided, since the lowest states are too close to rank with confidence.", "The gap depends on the order: in r²SCAN+rVV10 and on the same k-points, another state, with opposed spins and no net moment, has a gap that is 0.05 eV wider."]}, "run_times": {"this_property": ["Our DFT code, r²SCAN+rVV10 single point with density of states (64 atoms, 75 k-points, 324-point k-mesh for the density of states, spin-polarised): 11 min on 16 vCPUs (AMD EPYC)."]}}